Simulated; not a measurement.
{"formula": "C8H18I4Si2", "space_group": "P-1", "property": "refractive index and optical absorption", "method": {"name": "r²SCAN+rVV10 by independent particles, moved to HSE06's gap, without excitons, local fields, phonons or spin–orbit coupling", "program": "dft", "known_error": "In our tests on three crystals of molecules or rare-gas atoms the refractive index was 6 to 9% too high, partly because their relaxed cells are denser than the measured ones."}, "notes": ["Local fields, which are strong in a molecule or a molecular ion, would lower the index most along its bonds, and can halve the birefringence. If p, d or f levels of I form a band edge, spin–orbit coupling mixes them, which can brighten a weak or forbidden transition, though not one that parity forbids, and can shrink the spread between polarisations.", "The onsets rest on HSE06's gap, which is too narrow in such crystals, and leave out excitons, which lower a real edge and so take back much of that error, or reverse it. In our two tests, that gap lay 0.3 and 0.4 eV above the measured edge of absorption.", "Coordinates of k are in the reciprocal axes of the conventional cell.", "The remaining notes are on the crystal's structure and ground state.", "In a crystal of molecules, the gap in r²SCAN+rVV10 was typically 35 to 45% narrower than by G₀W₀ in our tests."], "caution": "Some of these results are doubtful; see the notes after them.", "structure": {"cell": {"a": 7.658, "b": 7.988, "c": 8.704, "alpha": 100.56, "beta": 106.51, "gamma": 115.08}, "sites": [["Si", "2i", 0.023, 0.0567, 0.1438], ["C", "2i", 0.0768, 0.3168, 0.2451], ["C", "2i", 0.1252, 0.3578, 0.4357], ["C", "2i", 0.1147, 0.6634, 0.8407], ["C", "2i", 0.2682, 0.4659, 0.2245], ["H", "2i", 0.0084, 0.7428, 0.5426], ["H", "2i", 0.0777, 0.5129, 0.7788], ["H", "2i", 0.1527, 0.6881, 0.9765], ["H", "2i", 0.1615, 0.5086, 0.4941], ["H", "2i", 0.2617, 0.3465, 0.5022], ["H", "2i", 0.2555, 0.7653, 0.828], ["H", "2i", 0.235, 0.4515, 0.0907], ["H", "2i", 0.3085, 0.615, 0.2945], ["H", "2i", 0.4066, 0.451, 0.2761], ["I", "2i", 0.2945, 0.181, 0.8321], ["I", "2i", 0.3287, 0.0329, 0.3101]], "relaxed_in": "r²SCAN+rVV10", "starting_structure": "a measured one from the Crystallography Open Database"}, "values": {"refractive_index_at_long_wavelengths": 1.86, "electronic_permittivity": 3.44, "refractive_index_at_589_nm": 1.91, "refractive_index_at_589_nm_by_polarisation": {"at 45° from b": 1.81, "at 33° from c": 1.91, "at 24° from a": 2.0}, "birefringence_at_long_wavelengths": 0.163, "birefringence_at_589_nm": 0.19, "abbe_number": 23, "onset_of_direct_absorption_at_1_per_μm_eV": 3.89, "onset_above_band_gap_eV": 0.03, "onset_of_direct_absorption_at_10_per_μm_eV": 4.61, "direct_absorption_at_589_nm_per_μm": 0, "efficiency_of_an_ideal_solar_cell_0.5_μm_thick_by_direct_absorption_percent": 0.1}, "ground_state": {"method": "r²SCAN+rVV10", "program": "dft", "energy_above_hull_meV_per_atom": 42, "magnetic_order": "none"}, "notes_on_the_results": {"notes": ["Every transition is moved up by 0.62 eV, which makes the least direct gap 3.86 eV, as in HSE06. That is also its band gap.", "The transition across r²SCAN+rVV10's least direct gap, at the zone-boundary point k = (0, 0.5, −0.5), is weak: its Kane energy 2|p|²/m is 0.98 eV, as a mean over polarisations. The first transition at that point whose mean Kane energy is 1 eV or more lies 0.98 eV higher.", "Some polarisation reaches 1 per μm at 3.86 eV, and at 4.88 eV all of them do, a spread of 1.02 eV. The first polarisation lies nearly perpendicular to the ab plane and the last at 42° from b, 56° apart.", "Up to 11 eV, the mean ε₂, smoothed by 0.1 eV, has peaks of 2.7 at 5.7 eV, 5.4 at 7.2 eV and 4.7 at 8.9 eV.", "Spin–orbit coupling, which is left out, narrows the least direct gap by 0.10 eV, and may move the onsets by as much."]}, "run_times": {"this_property": ["HSE06 single point with band energies (32 atoms, 18 k-points, bands at 6 k-points): 58 s on 16 vCPUs (Intel Xeon).", "r²SCAN+rVV10 single point with independent-particle optics (32 atoms, 48 k-points, 157 bands, k·p interpolation between the k-points): 26 s on 16 vCPUs (AMD EPYC).", "r²SCAN+rVV10 single point with independent-particle optics (32 atoms, 48 k-points, 1 k-point for the optics, 50 empty bands): 39 s on 16 vCPUs (Intel Xeon).", "Together these used 33 vCPU-minutes."]}}